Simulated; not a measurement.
{"formula": "La4Mg7Ge6", "space_group": "C2/m", "property": "vacancy", "of": {"defect": "La vacancy", "site": ["La", "4i", 0.2334, 0, 0.1101], "charge": 0}, "method": {"name": "r²SCAN supercell, relaxed in a fixed cell", "program": "dft", "known_error": "In 25 pure metals the vacancy's energy was 0.3 eV from the measured one on average and up to 1.1 eV off; no alloy or metallic compound was checked, and of magnetic compounds only two oxides, whose O vacancies were 0.3 and 0.9 eV too high."}, "notes": ["It is in a ferromagnetic supercell of 51 atoms that repeats every 10.8 Å.", "In the compound the chemical potential of La is at most its element's, and wherever it is lower, the vacancy costs less by as much.", "An element's sites are numbered in the order in which the structure lists them."], "caution": "The crystal's structure or ground state is in some doubt; see the notes after the results.", "values": {"formation_energy_with_its_atom_put_in_its_element_eV": 2.41, "the_same_with_no_atom_moved_eV": 2.8, "element_as": "double hcp La (space group P6_3/mmc)", "change_of_net_moment_muB": -2.1}, "structure": {"cell": {"a": 16.903, "b": 4.467, "c": 12.682, "beta": 122.14}, "sites": [["La", "4i", 0.1304, 0, 0.3408], ["La", "4i", 0.2334, 0, 0.1101], ["Mg", "2a", 0, 0, 0], ["Mg", "4i", 0.1877, 0, 0.6559], ["Mg", "4i", 0.4412, 0, 0.1063], ["Mg", "4i", 0.4615, 0, 0.3627], ["Ge", "4i", 0.1043, 0, 0.8074], ["Ge", "4i", 0.352, 0, 0.4713], ["Ge", "4i", 0.3798, 0, 0.8504]], "relaxed_in": "r²SCAN", "starting_structure": "a measured one from the Crystallography Open Database"}, "ground_state": {"method": "r²SCAN", "program": "dft", "energy_above_hull_meV_per_atom": 0, "magnetic_order": "ferromagnetic", "kind_of_order_is_decided_in_this_method": false}, "notes_on_the_results": {"notes": ["Of the sites that DFT relaxed, the cheapest is La2.", "Relaxing moves the nearest atoms: 5 Ge by 0.04 Å outwards on average; 7 Mg by between 0.35 Å inwards and 0.05 Å outwards.", "A learned potential (PET-OMat) gave DFT its first guess, and found no other low minimum by pushing the atoms around this vacancy. From the undistorted crystal, DFT reached the same energy. A further site was relaxed only with that potential, which puts La1 higher, though it can misrank them.", "The remaining notes are on the crystal's structure and ground state.", "The magnetic order is undecided, since a rougher run with opposed spins, which are slight within the atomic spheres, ended near or below parallel spins and wasn't followed up. DFT often gives a metal weak moments that the real one lacks, so this one's may not be real."]}, "run_times": {"this_property": ["The learned potential PET-OMat, relaxations of a supercell with a vacancy (50 atoms, 2 defect positions): 28 s on 16 vCPUs (Intel Xeon).", "r²SCAN relaxation in a fixed cell, 3 runs (18 k-points, spin-polarised): from 3.2 min (50 atoms, 6 steps) to 6.4 min (51 atoms, 4 steps) on 16 vCPUs (Intel Xeon), summing to 13 min.", "r²SCAN single point, 4 runs (spin-polarised): from 29 s (17 atoms, 54 k-points) to 20 min (50 atoms, 120 k-points) on 16 vCPUs (Intel Xeon), summing to 29 min.", "Together these used 11 vCPU-hours.", "Its runs, timed or not, include those on the perfect crystal, but not any shared ones behind its element's energy."]}}